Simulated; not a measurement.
{"film": "amorphous In–Ga oxide (In:Ga = 2:1)", "defect": "two H in an oxygen vacancy", "series": "Pairs of H in oxygen vacancies in amorphous In–Ga oxide (In:Ga = 2:1), from site to site", "method": "Plane-wave PAW DFT in our DFT code, at the one k-point (¼, ¼, ¼) and at the film's own fixed lattice. r²SCAN found the structures, with the middle of a smooth cutoff at 330 eV in the searches and then at 540 eV. HSE06, DD-PBE0 and HISS are single points at those structures, at 510 eV. DD-PBE0 has 1/ε∞ = 0.259 of exact exchange, by the film's calculated ε∞, and HISS is a double range-separated hybrid. An even number of electrons was relaxed without spin, and then tested for a lower magnetic state in r²SCAN, but in the hybrids only at saddles with a narrow gap. \"HSE06, relaxed\" is no single point, but has each structure converged again in HSE06. At each charge DFT relaxed starting structures about the site, and for a full shell that stayed there a learned potential proposed more. The lowest form at the site was taken, which needn't be the lowest in the cell. Where hops were searched, it then settled, step by step, into any lower minimum that it reaches with its electrons kept, either over less than 0.2 eV or, if that minimum is no hop away, by a way no higher than its lowest hop. Values are for the settled form unless they say otherwise. At charge 0 only forms with both H on metals were searched, and others may lie lower. At +2, which was searched less widely, the pair is H₂, or one H on metal with a hydroxyl near it. A formation energy has the Fermi level at the conduction edge, counts O from ½O₂ and H from ½H₂ at rest, and has Kumagai and Oba's correction for a charge's images. A level (q/q′) is the Fermi level at which those charges tie. Levels are counted from the same method's conduction edge in the perfect cell, with its atoms at rest, so a negative one is in the gap and a positive one in the band. That edge is at Γ, from a 2×2×2 mesh. Electrons that spread over more than a quarter of the atoms are the band's, and give no value. Atoms' shares and charges, lengths and harmonic wavenumbers are r²SCAN's. A free energy adds the ideal gas and three modes for each atom that comes or goes, and no other change in the film's vibrations or edges. To see whether the glass itself had relaxed, each full shell's form was undone, with any missing O put back in the best of up to 25 holes. A form one hop away wasn't, and may include such a gain. It's the end of one of the lowest few hops, and others may end lower. In, Ga and Zn count as bonded to O within 2.65, 2.35 and 2.5 Å, and to H within 2.45, 2.2 and 2.25. A bond to O is broken or made if it passes that by 0.15 Å on both sides. Coordinates are in Å from the O, the vacant site, the H or the middle of two H.", "film's_making": "The film is modelled by 8 cubic, periodic and stoichiometric cells of 180 atoms, with no surface and no hydrogen of their own. A learned potential cooled each from a melt, at 10 K/ps from 1,900 to 700 K, at no pressure. r²SCAN relaxed the cells to zero pressure, though a cube keeps a shear stress of about 1 GPa, and aged them: it put a vacancy (neutral, and +2) or a proton at each O, or a hydride beside each metal atom, relaxed, undid that and relaxed again, and kept any form that was over 0.04 eV lower with no O–O or metal–metal bond. A wider search can still find lower ones. A sputtered or ALD film isn't made so, and its structure may differ.", "known_errors": "At 34 sites r²SCAN's search was repeated with twice the effort and another seed. Of their 60 forms, 49 kept their energy within 0.05 eV. Seven came out lower, by up to 0.4 eV (about 30% of r²SCAN's gap), and four higher, by up to 0.75. Forms in five compositions were relaxed again in cells eight times as large, in r²SCAN at the lower cutoff and with no new search. Some bare vacancies then gave their electrons to the band, and fell by 0.4 to 1.5 eV (30% of r²SCAN's gap or more), so the small cell can hold forms that a film wouldn't. They were all three neutral ones whose filled level lay within 0.3 eV of the conduction edge, three of 13 from there to 0.7, and seven of nine at +1 within 0.6, but none of 13 deeper forms. With electrons kept at the defect, 39 levels moved by 0.05 eV (root mean square; 4% of that gap), and 81 formation energies by 0.06, but 20 others, in which more than five atoms move over 0.5 Å, by 0.18 (15%). At the same structures, 16 r²SCAN levels differed in VASP by 0.04 eV, and 40 formation energies by 0.07 (root mean squares; 3 and 5% of the gap). From each method's conduction edge, 29 levels lay on average 0.57 eV higher in r²SCAN than in the RPA with G₀W₀'s edge, and 0.40 higher in HSE06 (19 and 14% of G₀W₀'s gap). DD-PBE0's and HISS's differed from the RPA's by 2 and 5% of it (root mean squares), though their gaps are 17% wider.", "lab_check": "We found no measured thermodynamic level or formation energy of this defect in an amorphous film, so those and their trends with composition are unchecked. HSE06's gap of amorphous InGaZnO₄ is 21% under measured ones, and DD-PBE0's and HISS's are 8 to 9% over.", "cell": {"atoms": "In48 Ga24 O108", "side_Å": 13.28, "film's_density_g/cm³": 6.44}, "site": "cell 6, site 78 (In4), an O that was chosen at random, apart from its cell's others", "that_O_in_the_perfect_film": {"its_metals_(and_how_many_O_each_has)": "In at 2.16 Å (6 O), In at 2.17 Å (6 O), In at 2.25 Å (5 O), In at 2.30 Å (6 O)", "Bader_charge_e": -1.3, "electron's_potential_energy_over_the_mean_at_O_eV": 0.22}, "cell's_gap_eV": {"r²SCAN": 1.55, "HSE06": 2.56, "DD-PBE0": 3.34, "HISS": 3.52, "HSE06, relaxed": 2.62}, "calculated_static_permittivity_in_the_correction": 14.8, "charges": [{"charge": "+2", "starting_structures": "31, of which 1 went to another place or bonding", "hydrogen_is": "one H on metal and a hydroxyl", "hydrogen": [{"nearest_O_Å": 2.595, "its_metals": "In at 1.94 Å (5 O), In at 1.97 Å (5 O)", "other_H_Å": 3.812, "Bader_charge_e": -0.49}, {"nearest_O_Å": 0.978, "next_O_Å": 2.07, "between_those_O_Å": 2.72, "nearest_O's_metals": "Ga at 1.95 Å (4 O), In at 2.33 Å (6 O), In at 2.34 Å (6 O)", "other_H_Å": 3.812, "Bader_charge_e": 0.6}], "from_the_chosen_site_Å": 1.81, "film's_change": {"furthest_move": "In by 0.31 Å"}, "H's_wavenumbers_cm⁻¹": [3542, 1285, 1053, 1035, 782, 517], "formation_energy_eV": {"r²SCAN": 2.14, "HSE06": 2.28, "DD-PBE0": 2.97, "HISS": 3.32, "HSE06, relaxed": 2.34}, "of_which_the_images'_correction_in_r²SCAN_eV": 0.35, "to_add_for_a_free_energy_eV": {"for its O, against 0.2 bar of O₂": {"100 °C": -0.38}, "for its H, against 0.05 bar of H₂": {"100 °C": 0.74}, "note": "Those two gases can't be in equilibrium together. In H₂, water sets a far lower potential for O, which wasn't calculated."}}, {"charge": "+1", "starting_structures": "2, of which 2 gave electrons to the conduction band", "no_form": "r²SCAN found none here, and the hybrids weren't tried."}, {"charge": "0", "starting_structures": "39", "hydrogen_is": "two H on metals", "hydrogen": [{"nearest_O_Å": 2.499, "its_metals": "In at 1.88 Å (4 O), In at 2.21 Å (5 O)", "other_H_Å": 2.348, "Bader_charge_e": -0.47}, {"nearest_O_Å": 2.555, "its_metals": "In at 1.91 Å (5 O), In at 1.95 Å (5 O)", "other_H_Å": 2.348, "Bader_charge_e": -0.48}], "from_the_chosen_site_Å": 0.19, "film's_change": {"furthest_move": "O by 0.33 Å"}, "atoms_within_3.5_Å_xyz": "H -0.48 -0.94 -0.53; H 0.48 0.94 0.53; In -1.01 -0.92 1.62; In -1.10 1.82 -0.07; In 1.12 -1.88 -0.82; In 2.06 1.48 -0.48; O 0.54 -2.29 1.31; O 2.32 -0.30 -1.52; O 0.17 2.32 -1.64; O -2.18 0.90 1.62; O 0.29 0.51 3.05; O -2.73 0.90 -1.18; O 2.86 0.66 1.41", "H's_wavenumbers_cm⁻¹": [1340, 1246, 1093, 859, 782, 506], "formation_energy_eV": {"r²SCAN": 4.22, "HSE06": 4.04, "DD-PBE0": 4.04, "HISS": 4.26, "HSE06, relaxed": 4.03}, "a_lower_form_one_hop_away": {"hop": "H moves among the metals", "barrier_in_r²SCAN_eV": 1.06, "formation_energy_eV": {"r²SCAN": 3.88, "HSE06": 3.66, "DD-PBE0": 3.66, "HISS": 3.77, "HSE06, relaxed": 3.65}}, "to_add_for_a_free_energy_eV": {"for its O, against 0.2 bar of O₂": {"100 °C": -0.38}, "for its H, against 0.05 bar of H₂": {"100 °C": 0.59, "250 °C": 0.83}, "note": "Those two gases can't be in equilibrium together. In H₂, water sets a far lower potential for O, which wasn't calculated."}}], "level_(+2/0)_from_the_conduction_edge_eV": {"r²SCAN": 1.04, "HSE06": 0.88, "DD-PBE0": 0.54, "HISS": 0.47, "HSE06, relaxed": 0.84}, "that_level_with_the_lower_forms_one_hop_away_eV": {"r²SCAN": 0.87, "HSE06": 0.69, "DD-PBE0": 0.34, "HISS": 0.23, "HSE06, relaxed": 0.65}, "stable_charge_at_the_conduction_edge,_before_any_hop": {"r²SCAN": "+2", "HSE06": "+2", "DD-PBE0": "+2", "HISS": "+2", "HSE06, relaxed": "+2"}, "those_methods_agree_on_it": true, "note_on_the_runs": "A run of rough relaxations has up to four, with the time of all and the steps of the longest.", "run_times": ["rough r²SCAN relaxations of a search, in our DFT code, 23 runs (180 to 181 atoms): 60 to 535 s each on 8 vCPUs (AMD EPYC).", "relaxations with a learned potential, and not DFT, 2 runs (181 atoms): 4 to 7 s each on one shared H100.", "r²SCAN relaxation and single point, in our DFT code, 3 runs (180 to 181 atoms): 166 to 219 s each on 8 vCPUs (AMD EPYC).", "single points in HSE06, DD-PBE0, HISS, with the search for lower states, in our DFT code, 3 runs (180 to 181 atoms): 38 to 40 s each on one H200.", "HSE06 relaxation and single point, in our DFT code, 3 runs (180 to 181 atoms): 20 to 25 s each on one H200.", "r²SCAN force constants by finite differences, in our DFT code, 3 runs (180 to 181 atoms): 286 to 765 s each on 8 vCPUs (AMD EPYC).", "the molecule O₂ in each method, in our DFT code (2 atoms): 82 s on one H200.", "the molecule H₂ in each method, in our DFT code (2 atoms): 61 s on one H200.", "single points in r²SCAN, HSE06, DD-PBE0, HISS, with the search for lower states, in our DFT code (180 atoms): 132 s on one H200.", "single points in HSE06, with the search for lower states, in our DFT code (180 atoms): 38 s on one H200."]}